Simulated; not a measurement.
{"formula": "Bi2S3", "space_group": "Pnma", "property": "point defect", "of": {"defect": "P on S's site", "site": ["S", "4c", 0.0491, 0.25, 0.6286]}, "method": {"name": "r²SCAN+rVV10 supercell at one k-point, searched from several starting structures in PBEsol, corrected for its size, and set against HSE06's band edges", "program": "VASP 6.6.1, with our DFT code for the band edges and the permittivity, and pydefect 0.10.1 for the correction", "known_error": "Twenty-four acceptors' levels were 0.26 eV from measured ones on average, and mostly too deep; formation energies were 0.5 eV off for Schottky and Frenkel pairs, nearly all in halides, and a like calculation of neutral oxygen vacancies was 0.8 eV off."}, "notes": ["Charges from +3 to −1 were calculated, in a supercell of 60 atoms whose images lie 11.1 Å apart. There, at one mean-value k-point, away from Γ, VASP relaxed 17 defect structures with PBEsol, and then, with r²SCAN+rVV10, the best at each charge that the defect held. A relaxation stops, often at its first step in the second functional, once it is predicted to gain under 4 meV more in the first or 8 meV in the second, and that gain is counted. One that runs out of steps may have up to 50 meV left. The size correction (after Kumagai and Oba) uses a static permittivity of 19 to 95 by axis. Of three sites it is on the one that is lowest at a charge of −1, by 0.06 and 0.08 eV in PBEsol. Its other charges were started only there, and on another site its levels may differ.", "Only the nearest neighbours are listed, so longer bonds may be left out.", "The remaining notes are on the crystal's structure and ground state.", "Without spin–orbit coupling, the gap in r²SCAN+rVV10 of a compound of Pb, Bi or Po can be far wider than the real one, as it is in PbTe and Bi₂Te₃.", "With spin–orbit coupling a gap in r²SCAN+rVV10 is usually too narrow, so it needn't be nearer the real one than the gap without."], "caution": "The crystal's structure or ground state is in some doubt; see the notes after the results.", "values": {"host_band_gap_eV": 1.99, "stable_charges": [3, -1], "transition_levels": [{"charges": "+3/-1", "above_valence_band_eV": 0.97, "below_conduction_band_eV": 1.01}], "formation_energy_with_fermi_level_at_valence_band_top_eV": {"+3": -1.9, "+2": -0.27, "+1": 0.28, "0": 1.81, "-1": 2.0}, "formation_energy_with_fermi_level_in_mid_gap_eV": 1.0, "growth_for_these_energies": {"favours_the_defect": "most", "chemical_potentials_from_elements_at_0_K_eV": {"P": 0.0, "S": -0.76}, "in_equilibrium_with": ["elemental Bi", "elemental P"]}}, "structure": {"cell": {"a": 11.361, "b": 3.987, "c": 11.076}, "sites": [["Bi", "4c", 0.0133, 0.25, 0.1743], ["Bi", "4c", 0.3393, 0.25, 0.9672], ["S", "4c", 0.0491, 0.25, 0.6286], ["S", "4c", 0.2141, 0.25, 0.3067], ["S", "4c", 0.3784, 0.25, 0.5572]], "relaxed_in": "r²SCAN+rVV10", "starting_structure": "a measured one from the Crystallography Open Database"}, "ground_state": {"method": "r²SCAN+rVV10", "program": "our DFT code", "energy_above_hull_meV_per_atom": 0, "magnetic_order": "none"}, "notes_on_the_results": {"notes": ["Aligned by the mean electrostatic potential, HSE06's valence-band top lies 0.29 eV below r²SCAN+rVV10's, and its conduction-band bottom 0.09 eV above r²SCAN+rVV10's, whose gap is 1.60 eV with the supercell's settings. These values leave out spin–orbit coupling, which narrows the ground state's gap by 0.47 eV. Unless it is said below, a deep level stays put while those edges move, so its depth changes by that edge's shift.", "The level (+3/−1) takes more than one electron at once (negative U), and there the charge +2 lies 0.65 eV higher, +1 lies 0.23 eV higher and 0 lies 0.79 eV higher.", "At a charge of −1, it has 5 Bi at 2.63 to 2.94 Å, where S had 5 Bi at 2.61 to 3.04 Å. At a charge of +3, it has 2 S at 2.13 Å and 1 Bi at 2.85 Å, where S had 5 Bi at 2.61 to 3.04 Å, and lies 1.9 Å off the site.", "At a charge of +1 it or the atoms near it can rearrange, but the best such structure that was found misses being stable by 0.23 eV where it comes nearest: it has 1 S at 2.17 Å and 4 Bi at 2.72 to 2.98 Å, where S had 5 Bi at 2.61 to 3.04 Å, and lies 0.7 Å off the site, and one S atom has moved 0.8 Å towards the defect's site.", "With the Fermi level less than 0.63 eV above the valence-band top its energy is below zero, so it would form until it had pushed the Fermi level back.", "The remaining notes are on the crystal's structure and ground state.", "Only estimates put some other structures of this formula higher, so one may still be lower. They rest partly on a stored DFT result in ABINIT's r²SCAN, shifted by a fit to the scale of our DFT code's r²SCAN+rVV10, and partly on a structure that a learned potential relaxed, and DFT didn't."]}, "run_times": {"this_property": ["Our DFT code, r²SCAN single point, 2 runs (20 atoms): 8 s (20 k-points) and 15 s (90 k-points) on 4 vCPUs (AMD EPYC).", "Our DFT code, r²SCAN single point with band energies, 3 runs (20 atoms, 20 k-points): from 5 s (bands at 22 k-points) to 7 s (bands at 44 k-points) on 16 vCPUs (AMD EPYC), summing to 19 s.", "Our DFT code, r²SCAN single point with band energies, 3 runs (20 atoms): from 9 s (20 k-points, bands at 10 k-points) to 18 s (48 k-points, bands at 4 k-points) on 4 vCPUs (AMD EPYC), summing to 36 s.", "Our DFT code, HSE06 single point with band energies (20 atoms, 24 k-points, bands at 5 k-points): 73 s on 32 vCPUs (AMD EPYC).", "Our DFT code, r²SCAN DFPT Γ-point phonons, permittivity and Born charges with their ground state (20 atoms, 32 k-points, 108-point k-mesh for the density and further k-points of its own for the field's response): 1.8 min on 16 vCPUs (AMD EPYC).", "pydefect, finite-size charge corrections, 18 runs: 2 to 3 s each on 4 vCPUs, summing to 40 s.", "Its runs, timed or not, include those on the perfect crystal, and any on an element, but not those behind its hull of competing phases."]}}